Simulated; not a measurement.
{"molecule": "TiF2(OH)", "what": "The cross section and rate for the ionisation of difluoro(hydroxo)titanium by electrons, with its polarisability, in the gas", "formula": "HF2OTi", "ligands": {"OH": "hydroxo"}, "about": "Each species is calculated as one molecule in vacuum, in its lowest form found. Molecules are chosen to fill series, and some have never been made.", "series": ["The ions of MF2(OH), in the gas", "The ions of Ti(OH)X2, in the gas", "The ions of TiF2X, in the gas", "The ions of TiFₙ(OH), in the gas", "The ions of TiF₃₋ₙ(OH)ₙ, in the gas", "The ions of TiF2(OH)ₙ, in the gas"], "method": {"structure": "The lowest form found of the neutral, a doublet, from starts that the learned potential OrbMol-v2 proposed. It was relaxed in ωB97X-D3(BJ), in PySCF.", "cross_section": "The binary-encounter-Bethe (BEB) model of Kim and Rudd (Phys. Rev. A 50, 3954), a formula with no fitted constant, on the binding and kinetic energies of Hartree–Fock orbitals from PySCF 2.15.1. Those are in def2-TZVP. The level with the largest share (98%) of the orbital that ωB97X-D3(BJ)'s ion lacks is moved to ωB97M-V's vertical ionisation energy, as is any that lies above that, and the others keep Hartree–Fock's energies, which are often too deep. The rates depend strongly on those levels, so they're rougher than the peak. It's the total over all the ions that a collision gives, but leaves out excitation followed by autoionisation. Orbitals of like energies are listed together. Atoms beyond Ne have that basis uncontracted, and SBKJC core potentials, after Huo and Kim (Chem. Phys. Lett. 319, 576). Ionisation from those cores is left out.", "on_G₀W₀'s_levels": "The same sum, on ωB97X-D3(BJ)'s orbitals in that basis, with their binding energies from PySCF's G₀W₀ (density-fitted, by analytic continuation), and with no level moved. Each estimates a band of the photoelectron spectrum, without spin–orbit coupling, though beyond about 20 eV a real band often breaks up into satellites. Levels that DFT puts deeper than 40 eV only keep DFT's energies, and are marked so. A level's make-up is Löwdin's, in the free atoms' orbitals. Each spin has levels of its own, which only roughly stand for the ion's multiplets.", "dipole_and_polarisability": "ωB97M-V without its VV10 term, in PySCF, with all electrons in x2c-TZVPPall and diffuse functions. The polarisability is the electronic part alone, from the dipole in small static fields."}, "checks_against_measurements": ["On 1 measured peak cross section of a transition metal's compound, BEB on Hartree–Fock's levels is off by 0.30 Å² (2.0%), but that is too few to judge. BEB on G₀W₀'s levels is off by 9.7%.", "The rates, and the cross sections away from the peak, aren't checked.", "On 23 measured first photoelectron bands of transition metals' compounds (mostly closed shells), G₀W₀ is off by a mean of 0.25 eV (2.6%) and at most 0.7 eV, which passes the limit of 5% that was set beforehand. Their deeper levels aren't checked.", "On 16 measured polarisabilities (of hydrides, halides, three metallocenes and OsO4), ωB97M-V is off by a mean of 0.31 Å³ (3.6%), which passes the limit of 6% that was set beforehand, as do its trends. It had no case like this one, so this counts as unchecked."], "doubts": ["Some of these results are doubtful; see the notes after them."], "vertical_ionisation_energy_eV": {"ωB97M-V": 9.09, "PBE0-D3(BJ)": 9.01, "r²SCAN-D4": 8.66, "B2GP-PLYP-D3(BJ)": 8.89, "CCSD(T)": 8.96}, "Hartree–Fock_orbitals_[binding_eV,kinetic_eV,electrons]": [[12.4, 98.4, 1, "moved to the ionisation energy"], [14.2, 58.3, 4], [16.7, 81.0, 5], [16.9, 79.9, 3], [17.7, 84.1, 3], [18.0, 83.6, 1], [19.4, 59.2, 2], [35.6, 75.7, 2], [41.2, 107.2, 4], [49.9, 66.5, 1], [51.7, 64.9, 2], [53.2, 65.6, 3], [81.3, 37.2, 1], [83.1, 37.3, 1], [559.5, 794.4, 2], [714.3, 1013.4, 4]], "BEB_cross_section_Å²": {"10 eV": 0.0328, "12 eV": 0.109, "15 eV": 0.271, "20 eV": 1.18, "30 eV": 3.2, "50 eV": 5.27, "70 eV": 6.18, "100 eV": 6.61, "200 eV": 6.05, "500 eV": 3.99, "1000 eV": 2.54}, "its_peak": {"eV": 111, "Å²": 6.63}, "BEB_rate_coefficient_for_Maxwellian_electrons_m³_per_s": {"kT = 2 eV": {"value": 6.3e-17, "with_the_methods'_highest_and_lowest_ionisation_energies": [6.3e-17, 7.9e-17]}, "kT = 3 eV": {"value": 5.6e-16, "with_the_methods'_highest_and_lowest_ionisation_energies": [5.6e-16, 6.3e-16]}, "kT = 5 eV": {"value": 4.6e-15, "with_the_methods'_highest_and_lowest_ionisation_energies": [4.6e-15, 4.8e-15]}, "kT = 10 eV": {"value": 3.1e-14, "with_the_methods'_highest_and_lowest_ionisation_energies": [3.1e-14, 3.2e-14]}}, "on_G₀W₀'s_levels": {"G₀W₀_levels_[binding_eV,kinetic_eV,electrons,make-up]": [[9.0, 91.4, 1, "75% Ti 3d"], [12.8, 61.4, 4, "87% O 2p"], [14.6, 83.0, 4, "96% F 2p"], [14.9, 81.5, 4, "91% F 2p"], [15.6, 85.1, 4, "83% F 2p"], [17.8, 60.9, 2, "68% O 2p"], [31.0, 76.5, 2, "75% O 2s"], [35.5, 108.9, 4, "90% F 2s"], [44.1, 65.8, 1, "100% Ti 3p", "DFT's"], [45.6, 64.6, 5, "96% Ti 3p", "DFT's"], [70.4, 36.8, 2, "98% Ti 3s", "DFT's"], [523.3, 793.8, 2, "100% O 1s", "DFT's"], [673.0, 1012.9, 4, "100% F 1s", "DFT's"]], "BEB_cross_section_Å²": {"10 eV": 0.0419, "12 eV": 0.126, "15 eV": 0.474, "20 eV": 1.94, "30 eV": 4.24, "50 eV": 6.55, "70 eV": 7.52, "100 eV": 7.91, "200 eV": 7.09, "500 eV": 4.61, "1000 eV": 2.91}, "its_peak": {"eV": 104, "Å²": 7.91}, "BEB_rate_coefficient_for_Maxwellian_electrons_m³_per_s": {"kT = 2 eV": 9.7e-17, "kT = 3 eV": 8.9e-16, "kT = 5 eV": 6.8e-15, "kT = 10 eV": 4.2e-14}, "agreement": "Its first level, at 8.95 eV, is 2% below ωB97M-V's vertical ionisation energy. Its peak is 19% above that on Hartree–Fock's levels, and its rate at kT = 3 eV is 58% above theirs."}, "in_ωB97M-V": {"dipole_moment_D": 2.5, "mean_polarisability_Å³": 5.5}, "atoms_in_ωB97X-D3(BJ)_Å": "Ti 0.000 0.000 0.000; F -1.364 0.894 -0.733; F 0.033 -0.287 1.765; O 1.321 -0.615 -1.026; H 2.022 -0.954 -1.576", "notes_on_the_results": {"doubts": ["CCSD(T) is unsure, since its triples move it by 0.63 eV for the vertical ionisation energy."]}, "run_times": ["ωB97X-D3(BJ) relaxations of a neutral species, with its vibrations, and its single points in four functionals and with spin–orbit coupling, and its ions at that structure, its Hartree–Fock orbitals and its dipole in small fields, in PySCF (5 atoms): 414 s on 4 vCPUs (AMD EPYC).", "ωB97X-D3(BJ) single points of a neutral and its cation, with the neutral's Hartree–Fock orbitals and G0W0 levels, in PySCF (5 atoms): 73 s on 4 vCPUs (Intel Xeon)."]}